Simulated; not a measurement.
{"formula": "Sr2LaSbO6", "space_group": "P2_1/c", "property": "band gap", "method": {"name": "HSE06, without phonons or spin–orbit coupling, but for the values that name the coupling", "program": "dft"}, "notes": ["The change that spin–orbit coupling makes to the gap is from HSE06 made self-consistent with it.", "Coordinates of k are in the reciprocal axes of the conventional cell."], "caution": "The crystal's structure or ground state is in some doubt; see the notes after the results.", "structure": {"cell": {"a": 5.907, "b": 6.055, "c": 10.265, "beta": 124.68}, "sites": [["Sr", "4e", 0.2619, 0.0444, 0.7494], ["La", "2a", 0, 0, 0], ["Sb", "2d", 0.5, 0, 0.5], ["O", "4e", 0.1792, 0.0367, 0.2742], ["O", "4e", 0.2746, 0.6858, 0.0464], ["O", "4e", 0.3758, 0.2289, 0.0556]], "relaxed_in": "r²SCAN", "starting_structure": "a calculated one from the Materials Project"}, "values": {"band_gap_eV": 5.52, "gap_type": "indirect", "valence_top_at": "zone-boundary point k = (0.5, 0, 0)", "conduction_bottom_at": "Γ", "least_direct_gap_eV": 5.72, "least_direct_gap_at": "Γ", "band_gap_with_spin_orbit_eV": 5.51, "least_direct_gap_with_spin_orbit_eV": 5.73}, "ground_state": {"method": "r²SCAN", "program": "dft", "energy_above_hull_meV_per_atom": 0, "band_gap_eV": 4.49, "band_gap_with_spin_orbit_eV": 4.49, "magnetic_order": "none"}, "notes_on_the_results": {"notes": ["The remaining notes are on the crystal's structure and ground state.", "Learned potentials relaxed some other structures of this formula and put them higher, and DFT didn't calculate them, so one may still be lower."], "on_the_method": {"known_error": "In our tests on crystals other than halides to which it gave 4 to 6 eV, HSE06 missed 14 measured band gaps by 0.4 eV on average, nearly always too narrow, and 28 edges of absorption by as much, either way."}}, "run_times": {"this_property": ["HSE06 single point with band energies, 2 runs (20 atoms): 73 s (24 k-points, bands at 5 k-points) and 1.7 min (18 k-points, bands at 1 k-point) on 16 vCPUs.", "HSE06+SOC single point with band energies (20 atoms, 18 k-points, bands at 1 k-point): 4.9 min on 32 vCPUs (AMD EPYC).", "Together these used 3.4 vCPU-hours."]}}